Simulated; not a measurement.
{"formula": "RbMnZrS3", "space_group": "Cmcm", "property": "plasma frequency and Fermi velocity", "method": {"name": "r²SCAN", "program": "The DFT code and BoltzTraP2 26.3.1", "known_error": "In our tests on 28 metals, its plasma frequencies missed the measured ones by 13% in the median and were mostly too high, most of all in the magnets Fe and FeSn, at 1.7 and 2.6 times the measured."}, "notes": ["BoltzTraP2 interpolated the bands from 2294 irreducible k-points. The sums over the Fermi surface are at 300 K, without spin–orbit coupling. The plasma frequency is Drude's, unscreened. All electrons are taken to have one mean free path λ, which isn't calculated. Correlations that make electrons heavier are left out.", "These are the figures of the magnetic order that is given, and can change much with that order.", "The remaining notes are on the crystal's structure and ground state.", "Without a U, r²SCAN can turn an insulating sulfide or selenide with moments into a metal, as r²SCAN did GaV₄S₈ in our tests, though most such metals had no gap in HSE06 either.", "r²SCAN can give a metal moments that are too large, or that the real one lacks, and can choose the wrong order."], "caution": "Some of these results are doubtful; see the notes after them.", "structure": {"cell": {"a": 3.839, "b": 14.856, "c": 9.986}, "sites": [["Rb", "4c", 0, 0.261, 0.25], ["Mn", "4c", 0, 0.538, 0.25], ["Zr", "4a", 0, 0, 0], ["S", "4c", 0, 0.9438, 0.25], ["S", "8f", 0, 0.3826, 0.5493]], "relaxed_in": "r²SCAN", "starting_structure": "a calculated one from the Alexandria database"}, "values": {"plasma_frequency_eV": 2.11, "rms_fermi_velocity_1e5_m_per_s": 4.33, "resistivity_times_mean_free_path_1e-16_ohm_m2": 49.8, "lowest_plasma_frequency_eV": 0.18, "highest_plasma_frequency_eV": 3.09, "resistivity_times_mean_free_path_along_best_axis_1e-16_ohm_m2": 25.0, "resistivity_times_mean_free_path_along_worst_axis_1e-16_ohm_m2": null, "spin_polarisation_of_current_percent": -100}, "ground_state": {"method": "r²SCAN", "program": "dft", "energy_above_hull_meV_per_atom": 16, "magnetic_order": "ferrimagnetic", "kind_of_order_is_decided_in_this_method": false}, "notes_on_the_results": {"notes": ["The plasma frequency is 3.09 eV along c, 1.95 along a and 0.18 along b, with a root mean square of 2.11.", "The resistivity times λ is 25.0 × 10⁻¹⁶ Ω m² along c, 50.1 along a and 4800 along b, with a harmonic mean of 49.8. A product of over 999 isn't given as a value, since it is only rough, and the k-mesh's noise can make it far too low.", "The mean plasma frequency is 0.00 eV for the majority spin and 2.11 eV for the minority spin, which add in squares. In these sums the two spins have 0.00 and 0.22 states per eV and atom. With one relaxation time, the current's spin polarisation is 100%, in favour of the minority spin.", "A plasma frequency under 0.2 eV may be mostly the k-mesh's noise.", "The remaining notes are on the crystal's structure and ground state.", "The magnetic order is undecided, since the lowest states are too close to rank with confidence."]}, "run_times": {"this_property": ["r²SCAN single point with band energies, 13 runs (12 atoms, 320 k-points, spin-polarised): from 31 s (bands at 574 k-points) to 79 s (bands at 320 k-points) on 16 vCPUs, summing to 11 min.", "BoltzTraP2, band interpolation and Boltzmann transport, 5 runs (12 atoms, 6 bands): from 2 s (66 irreducible k-points) to 26 s (2,294 irreducible k-points) on 4 vCPUs (AMD EPYC), summing to 37 s.", "Together these used 3.1 vCPU-hours."]}}